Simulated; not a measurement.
{"material": "A monolayer of NbOI₂, of NbOI₂'s type, at +2% biaxial strain", "series": ["A monolayer of NbOI₂: the biaxial strain changes"], "method": "Plane-wave PAW DFT in VASP, with static nuclei and a dipole correction, for a free-standing layer. It's relaxed in r²SCAN+rVV10 at 700 eV and 8×4 k-points, and everything is relaxed again in each of r²SCAN, PBEsol and LDA. The strain is from each method's own relaxed lattice (positive is tensile), and is held. No larger cell was tried, so an antipolar or other form could lie lower. HSE06 gives single points on the r²SCAN+rVV10 structures, at 450 eV and 6×4 k-points. Levels are generalised Kohn–Sham ones, on the mesh and the lines of symmetry, or for HSE06 on its mesh and at the main method's edges and valleys. Spin–orbit coupling is left out unless it's named, and starts with spin were tried in r²SCAN+rVV10. The layer's type of structure is assumed, and it may never have been made in that form. The polar form is tested by shaking it and relaxing it again without symmetry, in one cell. A reversal is the same in every cell, on the polar form's lattice. Its path is a climbing-image elastic band without symmetry, by way of the lowest of several forms that lie midway between the polarities. Any other of those that lies under that band's top gets a band too, and the lowest top, to within 1%, is the barrier. It's tested for a lower way beside it, by its curvatures or, if it's a midway form, by a shake. HSE06's barrier is only the highest of its energies at the summits and wells of r²SCAN+rVV10's path, and not its own saddle's. Real layers switch by nuclei and moving walls, so the barrier gives no coercive field or Curie temperature. The FFT grids are set by hand, so that compared runs share them, and VASP warns wherever one is under its accurate size.", "definitions": "The layer has metal–oxygen chains along x, which halogens bridge along y, in a rectangular cell of 8 atoms. Its polar shift is the metals' along x, from midway between their oxygens. The pairing is the difference between the long and short metal–metal distances along y. The polarisation is the dipole per area, from Berry phases on the straight way from no shift, and the effective charge is a metal's share of that dipole over the shift. The barrier is the top of the path over the polar form, with that form's lattice held.", "known_errors": ["Against measurements, r²SCAN+rVV10's mean absolute error, as a share of their mean, is 0.4% for lattice constants (16 values; 8% in changes between like cases, with 15 of 16 the right way; mark met); 21% for polar displacements in the types of NbOI₂ and CuInP₂S₆ (8 values, mostly too low; 33% in changes between like cases, with 5 of 5 the right way; mark missed); 5% for the metals' pairing in NbOI₂'s type (3 values, mostly too high; 16% in changes between like cases, with 3 of 3 the right way; mark met); and it's right on whether one cell is polar, antipolar or centred for 17 of 17 compounds (mark met). The marks are our own, and were set beforehand. Nearly all those measurements are of bulk crystals, and some at room temperature. They don't include the lattices of SnS, SnSe, GeS or GeSe, on which the methods differ far more.", "Polarisations and barriers weren't checked against measurements. In an early sample of these monolayers, r²SCAN+rVV10's barriers differ from the RPA's by 4.6% (4 cases, mostly above, and 8% at worst). A barrier depends steeply on the lattice. Repeats with other shakes and four times the search found no lower form, and moved the relaxed barriers by up to 0.2 meV a cell in SnS, GeSe and In₂Se₃, and 2.5 meV (0.9%) in CuInP₂S₆.", "In an early sample, Quantum ESPRESSO differs from VASP by 0.1% (2 cases, mostly below, and 0.8% at worst) in the polarisation, and 3.0% (2 cases, and 47% at worst) in the barrier. Each such percentage is the sum of the differences' sizes over the sum of the values'. A later case can differ by more than the sample's worst.", "Band edges and gaps weren't checked against measurements. These methods' gaps, HSE06's included, are usually under a free layer's quasiparticle gap."], "verdict": {"r²SCAN+rVV10": "The polar form is a local minimum.", "r²SCAN": "The polar form is a local minimum.", "PBEsol": "The polar form is a local minimum.", "LDA": "The polar form is a local minimum.", "methods_agree_on_whether_it_has_a_stable_polar_form": "yes"}, "form_relaxed_from_a_polar_start": {"r²SCAN+rVV10": {"lattice_A": [3.972, 7.661], "thickness_A": 4.55, "polar_shift_A": 0.182, "pairing_A": 1.296}, "r²SCAN": {"lattice_A": [3.994, 7.701], "thickness_A": 4.54, "polar_shift_A": 0.202, "pairing_A": 1.299}, "PBEsol": {"lattice_A": [3.937, 7.616], "thickness_A": 4.5, "polar_shift_A": 0.144, "pairing_A": 1.264}, "LDA": {"lattice_A": [3.91, 7.55], "thickness_A": 4.48, "polar_shift_A": 0.113, "pairing_A": 1.253}, "r²SCAN+rVV10_bonds_A": ["Nb: 1 O at 1.80, 1 O at 2.17, 2 I at 2.78, 2 I at 2.91"], "tension_along_x_and_y_N_per_m": {"r²SCAN+rVV10": [1.68, 1.44], "r²SCAN": [1.51, 1.4], "PBEsol": [1.67, 1.37], "LDA": [2.7, 1.42]}, "polarisation_pC_per_m": {"r²SCAN+rVV10": 169.0, "r²SCAN": 181.0, "PBEsol": 146.0, "LDA": 120.0, "HSE06": 165.0}, "effective_charge_e": {"r²SCAN+rVV10": 8.8, "r²SCAN": 8.6, "PBEsol": 9.5, "LDA": 9.7, "HSE06": 8.6}, "gap_eV": {"r²SCAN+rVV10": 1.253, "r²SCAN": 1.295, "PBEsol": 0.82, "PBEsol with spin–orbit coupling": 0.813, "LDA": 0.7, "HSE06": 1.919}, "valence_and_conduction_edges_against_the_vacuum_above_eV": {"r²SCAN+rVV10": [-5.515, -4.262], "r²SCAN": [-5.503, -4.208], "PBEsol": [-5.218, -4.397], "PBEsol with spin–orbit coupling": [-5.187, -4.374], "LDA": [-5.392, -4.691], "HSE06": [-5.908, -3.99]}, "their_places": {"r²SCAN+rVV10": ["X", "Y"], "PBEsol with spin–orbit coupling": ["X", "Γ"], "HSE06": ["X", "Y"]}}, "other_forms'_energies_on_that_lattice_meV_per_cell": {"with no polar shift": {"r²SCAN+rVV10": 134.66, "r²SCAN": 189.75, "PBEsol": 58.85, "LDA": 24.21, "HSE06": 224.64}, "with the cell's two metals shifted opposite ways": {"r²SCAN+rVV10": 9.89, "r²SCAN": 11.93, "PBEsol": 4.96, "LDA": 2.5}}, "reversal_with_the_lattice_held": {"barrier_meV_per_cell": {"r²SCAN+rVV10": 68.73, "r²SCAN": 96.34, "PBEsol": 30.12, "LDA": 12.48, "HSE06": 113.77}, "methods_agree_that_the_top_is_above_the_polar_form": "yes", "route": {"r²SCAN+rVV10": "By the form with the cell's two metals shifted opposite ways, with a top on each side of that.", "r²SCAN": "By the form with the cell's two metals shifted opposite ways, with a top on each side of that.", "PBEsol": "By the form with the cell's two metals shifted opposite ways, with a top on each side of that.", "LDA": "By the form with the cell's two metals shifted opposite ways, with a top on each side of that."}, "r²SCAN+rVV10_path": {"note": "The second half is the first one's image.", "distance_over_all_atoms_A": [0.0, 0.07, 0.13, 0.21, 0.31, 0.38], "energy_meV_per_cell": [0.0, 5.3, 37.0, 68.7, 25.8, 9.9], "polar_shift_A": [0.18, 0.18, 0.14, 0.09, 0.02, 0.0], "bonds_at_the_top_A": ["Nb: 1 O at 1.80, 1 O at 2.17, 2 I at 2.78, 2 I at 2.91", "Nb: 1 O at 1.98, 1 O at 1.99, 2 I at 2.78, 2 I at 2.91"], "largest_force_left_at_the_top_eV_per_A": 0.005}}, "r²SCAN+rVV10_structure_relaxed_from_a_polar_start": {"cell_A": [[3.9717, 0.0, 0.0], [0.0, 7.6614, 0.0], [0.0, 0.0, 19.0]], "fractional_positions": {"Nb": "0.0496 0.7923 0.5000; 0.0496 0.2077 0.5000", "O": "0.5038 0.7892 0.5000; 0.5038 0.2108 0.5000", "I": "0.0017 0.0000 0.6196; 0.0017 0.0000 0.3804; 0.9958 0.5000 0.5974; 0.9958 0.5000 0.4026"}}, "run_times": ["r²SCAN+rVV10 relaxation in VASP, 4 runs (8 atoms): 798 to 1,819 s each on 32 vCPUs (AMD EPYC, Intel Xeon).", "r²SCAN+rVV10 relaxation in VASP, 4 runs (8 atoms): 365 to 1,613 s each on 16 vCPUs (AMD EPYC, Intel Xeon).", "r²SCAN+rVV10 single point and bands in VASP (8 atoms): 432 s on 32 vCPUs (AMD EPYC).", "r²SCAN+rVV10 elastic band in VASP, 3 runs (8 atoms): 1,894 to 2,520 s each on 32 vCPUs (AMD EPYC, Intel Xeon).", "r²SCAN+rVV10 Berry phases in VASP (8 atoms): 1,510 s on 32 vCPUs (AMD EPYC).", "r²SCAN relaxation in VASP, 3 runs (8 atoms): 510 to 1,645 s each on 16 vCPUs (AMD EPYC).", "r²SCAN single point and bands in VASP (8 atoms): 512 s on 32 vCPUs (AMD EPYC).", "r²SCAN relaxation in VASP, 3 runs (8 atoms): 631 to 650 s each on 32 vCPUs (AMD EPYC).", "r²SCAN elastic band in VASP, 3 runs (8 atoms): 1,940 to 3,293 s each on 32 vCPUs (AMD EPYC).", "r²SCAN Berry phases in VASP (8 atoms): 1,190 s on 32 vCPUs (AMD EPYC).", "PBEsol relaxation in VASP, 4 runs (8 atoms): 375 to 1,890 s each on 8 vCPUs (AMD EPYC).", "PBEsol single point and bands in VASP (8 atoms): 403 s on 16 vCPUs (AMD EPYC).", "PBEsol single point and bands with spin–orbit coupling in VASP (8 atoms): 1,311 s on 32 vCPUs (AMD EPYC).", "PBEsol relaxation in VASP, 3 runs (8 atoms): 518 to 1,442 s each on 16 vCPUs (AMD EPYC).", "PBEsol elastic band in VASP, 2 runs (8 atoms): 1,353 to 1,986 s each on 32 vCPUs (AMD EPYC).", "PBEsol Berry phases in VASP (8 atoms): 896 s on 16 vCPUs (Intel Xeon).", "LDA relaxation in VASP, 4 runs (8 atoms): 462 to 2,030 s each on 8 vCPUs (AMD EPYC).", "LDA single point and bands in VASP (8 atoms): 417 s on 16 vCPUs (AMD EPYC).", "LDA relaxation in VASP, 3 runs (8 atoms): 572 to 1,063 s each on 16 vCPUs (AMD EPYC, Intel Xeon).", "LDA elastic band in VASP (8 atoms): 2,159 s on 32 vCPUs (AMD EPYC).", "LDA Berry phases in VASP (8 atoms): 889 s on 16 vCPUs (Intel Xeon).", "HSE06 single point in VASP, 4 runs (8 atoms): 979 to 1,683 s each on 32 vCPUs (AMD EPYC, Intel Xeon).", "r²SCAN+rVV10 single points with spin in VASP (8 atoms): 846 s on 32 vCPUs (Intel Xeon).", "r²SCAN+rVV10 single points with spin in VASP (8 atoms): 1,468 s on 16 vCPUs (AMD EPYC).", "HSE06 Berry phases in VASP (8 atoms): 3,686 s on 16 vCPUs (AMD EPYC)."]}